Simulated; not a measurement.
{"formula": "ScCo3Ge2", "space_group": "P6/mmm", "property": "optical response and colour of a metal", "method": {"name": "r²SCAN", "program": "dft", "known_error": "In our tests on 21 metals, its reflectance near 633 nm missed the measured one by 4 percentage points in the median, but by 19 to 28 in copper, TiN and AuAl₂, and in an earlier test by 38 in VN."}, "notes": ["The spectrum is that of independent particles, without local fields or spin–orbit coupling. The free electrons' damping isn't calculated, but taken as 0.1 eV. The transitions between bands are smeared by 0.1 eV, and their lifetimes, which would smooth peaks and dips, are left out.", "A reflectance is a flat surface's at normal incidence, and the colour is that of its mirror reflection in daylight. They and ε are means over polarisations. The film is free-standing and has that mean ε, and the sunlight is AM1.5G. The sphere is far smaller than the wavelength, and a value for a range is a mean over photon energy.", "These are the figures of the magnetic order that is given, and can change much with that order. The plasma energy and colour can be far off if the moments are false. Its magnetic order, with its orbitals, has less symmetry than the structure, and so adds to any difference between polarisations. Domains, or warmth, would average that part out.", "The lowest plasmon is taken as the first energy at which ε₁ rises through zero with an ε₂ under 2, or under 5 if that zero is sharp. The strongest peak of energy loss can lie far higher. Over 8 eV ε₁ often grazes zero, so the plasmon can be many eV wide, and another zero could have counted. Its energy hasn't been tested against measurement.", "The remaining notes are on the crystal's structure and ground state.", "r²SCAN puts the magnetic metals Cr, Fe and Co too low in energy beside many of their compounds, so one that has been made can seem unstable, most of all where that element is among its competing phases.", "r²SCAN can give a metal moments that are too large, or that the real one lacks, and can choose the wrong order."], "caution": "The crystal's structure or ground state is in some doubt; see the notes after the results.", "values": {"unscreened_plasma_energy_of_free_electrons_eV": 3.1, "least_unscreened_plasma_energy_over_polarisations_eV": 2.51, "polarisation_of_plasmon_and_onset": "along c", "lowest_plasmon_eV": 18.16, "interband_onset_eV": null, "reflectance_percent": {"450 nm": 45, "550 nm": 54, "633 nm": 57, "650 nm": 57}, "permittivity_at_633_nm": {"ε1": -3.1, "ε2": 20}, "interband_ε2": {"0.5 eV": 85, "0.75 eV": 44, "1 eV": 35, "1.25 eV": 28, "1.5 eV": 27, "2 eV": 19, "3 eV": 12, "5 eV": 9.4}, "plasmonic_quality_−ε1/ε2_at_633_nm": 0.15, "colour_CIELAB": {"L*": 78, "a*": -1, "b*": 9, "C*": 9}, "sunlight_absorbed_by_an_opaque_piece_percent": 44, "daylight_through_a_10_nm_film_percent": 26, "width_of_hyperbolic_range_eV": 0.0, "absorption_of_a_small_sphere_in_water_um2_per_um3": {"400 to 700 nm": 17, "700 to 1350 nm": 4.4}, "mean_interband_ε2_from_800_to_2500_nm": 39}, "structure": {"cell": {"a": 5.08, "c": 3.678}, "sites": [["Sc", "1a", 0, 0, 0], ["Co", "3g", 0.5, 0, 0.5], ["Ge", "2c", "1/3", "2/3", 0]], "relaxed_in": "r²SCAN", "starting_structure": "a calculated one from the Alexandria database"}, "ground_state": {"method": "r²SCAN", "program": "dft", "energy_above_hull_meV_per_atom": 111, "magnetic_order": "antiferromagnetic", "kind_of_order_is_decided_in_this_method": false}, "notes_on_the_results": {"notes": ["The free electrons' plasma energy is 3.10 eV (2.6 across c and 3.9 along c). The plasmon is given for light polarised along c, where the crystal conducts best. That polarisation's ε₁ first rises through zero at 0.27 eV, but with an ε₂ of 230 that is too damped to count as a plasmon. The lowest zero that is sharp, or has little loss, is the plasmon at 18.16 eV.", "Up to 8 eV, the mean ε₂ of the transitions between bands has a local peak of 9.7 at 4.9 eV. For light polarised along c, the ε₂ of the transitions between bands is already over 1 at 0.3 eV, the lowest energy that is looked at, so no onset is given. A clear window, in which it stays under 1 just above the plasmon, is looked for only where the plasmon lies under 5 eV.", "At 633 nm, by axis, ε is 2.0 + 19i across c and −13 + 22i along c. Depending on the polarisation, it reflects 51% across c and 69% along c, a contrast of 18 points.", "The absorption of a small sphere of it in water has no strong, clear peak between 0.5 and 5 eV, but rises to 50 μm² per μm³ by 5 eV. The sphere's plasmon needs ε₁ near −3.5 and a small ε₂.", "From 2.50 eV to 5.78 eV, ε₁ is negative for one polarisation and positive for another, and that is the widest of several such stretches. But to count as hyperbolic it has to be larger in size than ε₂ in both, and no such range is 0.05 eV wide. Within that stretch it comes nearest at 3.93 eV, where ε is 2.3 + 7.2i across c and −4.3 + 9.7i along c.", "The remaining notes are on the crystal's structure and ground state.", "The magnetic order is undecided, since the lowest states are too close to rank with confidence.", "In its magnetic order, a distortion strains the crystal by up to 0.8%, which is averaged out in the structure that is given."]}, "run_times": {"this_property": ["r²SCAN single point with independent-particle optics (12 atoms, 700 k-points, 184 bands, k·p interpolation between the k-points, spin-polarised): 2.6 min on 16 vCPUs (AMD EPYC)."]}}